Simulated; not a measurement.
{"formula": "Ac4O2S3F2", "space_group": "P-3m1", "property": "band gap", "method": {"name": "HSE06, without phonons or spin–orbit coupling, but for the values that name the coupling", "program": "dft", "known_error": "In our tests on 150 semiconductors to which it gave 1 to 4 eV, HSE06 missed the measured gap by 0.3 eV on average, and was up to about 1 eV too narrow in ionic ones."}, "notes": ["The change that spin–orbit coupling makes to the gap is from HSE06 made self-consistent with it.", "In our tests on 16 gaps under 4 eV, HSE06 with the coupling was 0.2 eV narrower than measured on average, and it can be 1 eV narrower in an ionic crystal."], "structure": {"cell": {"a": 4.284, "c": 15.135}, "sites": [["Ac", "2d", "1/3", "2/3", 0.1329], ["Ac", "2d", "1/3", "2/3", 0.6034], ["O", "2d", "1/3", "2/3", 0.4403], ["S", "1a", 0, 0, 0], ["S", "2c", 0, 0, 0.266], ["F", "2d", "1/3", "2/3", 0.8665]], "relaxed_in": "r²SCAN", "starting_structure": "a calculated one from the Alexandria database"}, "values": {"band_gap_eV": 3.91, "gap_type": "indirect", "valence_top_at": "A", "conduction_bottom_at": "Γ", "least_direct_gap_eV": 3.94, "least_direct_gap_at": "Γ", "band_gap_with_spin_orbit_eV": 3.79, "least_direct_gap_with_spin_orbit_eV": 3.83}, "ground_state": {"method": "r²SCAN", "program": "dft", "energy_above_hull_meV_per_atom": 11, "band_gap_eV": 3.31, "band_gap_with_spin_orbit_eV": 3.21, "magnetic_order": "none"}, "notes_on_the_results": {"notes": ["At their nearest, the two edges' k-points lie 0.21 Å⁻¹ apart."]}, "run_times": {"this_property": ["HSE06 single point with band energies, 2 runs (11 atoms, 36 k-points): 37 s (bands at 1 k-point) and 41 s (bands at 4 k-points) on 16 vCPUs (Intel Xeon).", "HSE06+SOC single point with band energies (11 atoms, 36 k-points, bands at 1 k-point): 46 min on 8 vCPUs (Intel Xeon).", "Together these used 6.5 vCPU-hours."]}}